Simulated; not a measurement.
{"subject": "GaN with Ti on 2.78% of the Ga sites (1.2×10²¹ cm⁻³)", "series": ["Dopants on 2.78% of the Ga sites of GaN (1.2×10²¹ cm⁻³)", "Ti on Ga in GaN"], "host": {"name": "GaN", "space_group": "P6_3mc", "conventional_vectors_ang": {"a": [1.592, 2.757, 0.0], "b": [1.592, -2.757, 0.0], "c": [0.0, 0.0, -5.184]}, "about": "Its lattice was relaxed beforehand in our DFT code, with r²SCAN.", "conduction_edge_at": "Γ", "valence_edge_at": "Γ"}, "cell": {"about": "One neutral dopant in a periodic cell with the undoped lattice, so the dopants form an ordered array, all of them substitutional, with no pairs, clusters or compensating defects. It doesn't show whether so much can be dissolved, or how much of it would be active in a real sample. In particular, one neutral dopant can't form a negative DX centre by taking another's electron.", "formula": "Ga35N36Ti", "nearest_dopants_apart_ang": 9.6, "vectors_ang": [[4.776, -8.272, 0.0], [-4.776, -8.272, 0.0], [0.0, 0.0, -10.369]]}, "structure": {"method": "r²SCAN in VASP 6.6.1 (our patched build), on a k-mesh of 3×3×3, through Γ, with our own optimiser. PBEsol first relaxed 6 starts with no symmetry in a cell of 72 atoms: the dopant on its site, with its neighbours moved out or in, with a bond broken in either of two ways, and shaken. r²SCAN then relaxed the lowest few there, each with the symmetry that it nearly had, and the best once more with no symmetry and a bond stretched. A form with less symmetry is taken only if it's lower by about 0.03 eV. In r²SCAN, a dopant whose valence differs from the replaced atom's began with a moment, and unless one is given lost it, or was lower without it. A hybrid's own relaxation, which wasn't run, might trap a carrier that this leaves free.", "site": "Ga site, beside 4 N", "point_group": "m", "keeps_the_site's_symmetry": false, "dopant's_move_ang": 0.06, "bonds_ang": ["N 1.972", "N 1.994", "N 1.994", "N 2.029"], "moment_bohr_magnetons": 0.9, "the_replaced_atom's_bonds_ang": ["N 1.946", "N 1.946", "N 1.946", "N 1.954"], "atoms_near_the_dopant_ang": ["Ti 0.000 0.000 0.000", "N 1.632 -0.942 -0.583", "N -0.035 1.900 -0.605", "N -1.663 -0.919 -0.605", "N -0.005 0.003 2.029", "Ga 1.587 -0.916 -2.542", "N -0.019 0.011 -3.148", "Ga -0.022 1.871 -2.551", "Ga -1.632 -0.917 -2.551", "Ga 1.583 -2.768 0.067", "Ga 3.189 0.013 0.067", "Ga -1.621 -2.749 0.058", "Ga 1.570 2.778 0.058", "Ga -1.622 2.781 0.065", "Ga -3.220 0.014 0.065", "Ga -0.011 1.842 2.656", "Ga -1.601 -0.911 2.656", "Ga 1.583 -0.914 2.667", "N -0.022 -3.660 -0.580", "N 3.159 1.849 -0.580", "N -3.209 1.853 -0.578", "N 1.579 -2.752 2.018", "N 3.173 0.009 2.018", "N 1.575 2.768 2.010", "N -1.610 -2.747 2.010", "N -1.606 2.764 2.017", "N -3.197 0.009 2.017"], "other_forms": [{"energy_over_it_eV": 0.09, "site": "Ga site, beside 4 N", "point_group": "3m", "keeps_the_site's_symmetry": true, "dopant's_move_ang": 0.03, "bonds_ang": ["N 1.978", "N 1.978", "N 1.978", "N 2.002"], "moment_bohr_magnetons": 0.79}], "notes": ["Another site or form lies close, and the other methods might prefer it."]}, "lattice_strain": {"method": "r²SCAN in VASP 6.6.1 (our patched build): the doped cell's stress, less the undoped cell's and corrected for the plane waves' cutoff and the forces left on its atoms, over the host's stiffness. This is the strain that would free the cell, to first order, averaged over the dopant's orientations. It includes the free carriers' own effect. The bands below are at the undoped lattice, and the gap's further change is the undoped host's under this strain, in r²SCAN.", "known_error": "Against measured lattices, for 17 dopants in Si, Ge, diamond, GaAs, GaSb and two oxides, the median error in the strain over the dopants' density was 0.25 Å³, or 9%, with every sign right, which passed our check. In those oxides, Nb's in SrTiO₃ was 1% too large, and Sn's in In₂O₃ 37% too small. It has no layered host. ", "mean_linear_strain_percent": 0.154, "by_axis_percent": {"across c": 0.197, "along c": 0.069}, "linear_strain_over_the_dopants'_density_ang3": 1.26, "gap's_further_change_eV": -0.027}, "bands": {"method": "Each method is a self-consistent run in VASP 6.6.1 (our patched build) on the structure above, with a Gaussian smearing of 0.08 eV and no spin–orbit coupling. Our own script unfolds its orbitals by projecting them on the host's Bloch states. A doped cell's band edge is where most of the weight of the host's edge state has gone, so the dopant's own states may lie in the gap beyond it. Where the dopant splits degenerate states, an edge or valley is the mean of those that fold onto one k-point of the cell. Changes are from the same cell with no dopant, and an edge's own shift is against the mean potential at the cores of the host's atoms beyond the dopant's neighbours. A share on an atom is that of the weight within all the atoms' spheres. Carriers count as free where over half of their orbital (or 35%, if that gives a whole number of them) lies on the host's few states nearest the edge, or nearly all on its nearest dozen, and the edge itself holds some. Two filled orbitals that share one such state evenly count as one. The plane waves reach 430 eV, with the PAW files Ga_d_GW, N_GW and Ti_sv. The undoped host's Fermi surface for that many carriers comes from fine k-meshes of its primitive cell, in the same method, at 0 K, and gives the rigid bands' values. The unfolded band's shift and slope at one pair of k-points then give the values with the dopant, and those with the same carriers in a uniform background in its place. Those points lie away from the array's Bragg planes, on HSE06's surface for the nearest of 0.5, 1, 2 or 3 carriers in the cell. An ordered array also slows an orbital just by mixing in the host's states that it folds nearby, as a random alloy wouldn't. So the slope is divided by that which the same mixture of up to 14 of the nearest would have in the rigid bands. The Fermi level and the edges keep the array's repulsion between those states, except among nearly level ones, whose mean is taken. The optical mass is ne²/ε₀ωp², with ωp unscreened, so a measured plasma edge lies lower by about √ε∞. It has no enhancement by phonons. None of these functionals has the carriers' dynamical screening, which narrows a real doped crystal's gap, and only the hybrid has part of their exchange. The absorption edge is the lowest vertical transition that the carriers don't block, whether or not it's allowed, with no excitons or band tails. The band that holds no carriers is taken to shift as its edge does. The array folds host states near the conduction edge onto each other, and the dopant's self-consistent potential mixes them. The scattering potential is the root-mean-square matrix element between those that first become nearly level, about 1.21 eV from the edge and 0.61 Å⁻¹ apart, times the cell's volume. Where a second band is nearly level at the same wavevector, the mean includes the element with it too, which may be zero by symmetry. In the Born approximation the rate of scattering between them goes as its square. It isn't a mobility, and says nothing of scattering between other states. It's left out where the dopant mixes them strongly with further levels. Levels are from the doped cell's valence edge, and their ranges are over the k-points that were run. The dopant's own are the states with over a quarter of their weight on it, within the energies that were looked at.", "known_error": "The masses missed our check against measured plasma energies: for 10 pairs of host and dopant, HSE06's median error was 32%, and the meta-GGAs' 19 to 34%. In HSE06, Mo in In₂O₃ got no mass, and counts as a miss. P in Ge was within 1%, Sn in In₂O₃ about 10% too light, C in GaAs 45% too heavy, and Nb in SrTiO₃ 65% too light. Two labs' masses for Al in ZnO themselves differ by a factor of 1.8. The rise of the absorption edge, or of the Fermi level over the valence edge, missed our check: for 10 donors in oxides and GaN, HSE06's was always above the measured one, by a median of 0.24 eV, or 82%, and the meta-GGAs' by 0.23 to 0.29 eV. It had the right order in 39 of the 41 pairs of one lab's samples that differ by over 0.05 eV. The gap's narrowing by carriers missed our check: for Si in β-Ga₂O₃ and Zn in GaAs, HSE06 gave only about 12% of that inferred from measurements, and the meta-GGAs about 5%. Which of a dopant's carriers are bound, and its own levels, weren't checked against measurements, and one dopant in a cell can't be a mixture of charge states. Mo on 6.25% of In₂O₃'s In sites has no free electrons here in HSE06, though measured Mo-doped films have 2 to 5×10²⁰ cm⁻³. In our tests on F in ZnO and Al in Si, a cutoff of 620 eV with finer grids moved the meta-GGAs' change of gap, Fermi level and mass by at most 1%. For Al in 54 atoms of Si, a finer k-mesh moved HSE06's by 3%, 1% and under 1%. The array's shape matters. For 147 dopants in two shapes of cell, scaled to one concentration, r²SCAN's change of gap differed by a median of 0.012 eV (28% of it), and for one in ten by over 0.04 eV, or more than its own size. Between two shapes of cell, for 120 donors and acceptors in r²SCAN, the dopant's effect on the Fermi level differed by a median of 0.006 eV (2% of its depth), and for one in ten by over 0.04 eV (9%). Its effect on the mass differed by under 4% of the mass for nine in ten. ", "HSE06, a screened hybrid": {"k_mesh": "2×2×2, shifted off Γ", "spin": "It was started with a moment, and the array's moments are all parallel. An edge's level is the two spins' mean.", "outcome": "It gives no free carriers.", "moment_bohr_magnetons": {"cell": 1.0, "in_the_dopant's_sphere": 0.85, "in_its_neighbours'": -0.03}, "undoped_gap_eV": 3.199, "gap_change_eV": 0.115, "conduction_edge": {"shift_eV": 0.053, "weight_kept_percent": 98, "on_the_dopant_percent": 0.3, "minority_spin_over_majority_eV": 0.007}, "valence_edge": {"shift_eV": -0.062, "weight_kept_percent": 95, "on_the_dopant_percent": 0.7, "minority_spin_over_majority_eV": 0.004}, "gap_between_the_cell's_filled_and_empty_bands_at_the_k_points_run_eV": 0.757, "conduction_band_at_the_level_that_one_electron_for_each_dopant_would_reach": {"slope_over_the_undoped_band's": 0.97, "with_only_the_seven_nearest_put_down_to_the_array": 0.97, "with_the_array's_own_slowing": 0.96, "weight_kept_percent": 95, "on_the_dopant_percent": 3.0, "mostly_in_its_shell": "d", "on_the_replaced_atom_when_undoped_percent": 1.0}, "scattering_potential_for_electrons_eV_ang3": 32.0, "impurity_bands_in_the_gap": [{"spin": "majority", "mean_eV": 2.49, "range_eV": [2.44], "filled_percent": 100, "on_the_dopant_percent": 82, "on_its_neighbours_percent": 6, "can_hold_electrons": 1}], "dopant's_own_levels": [{"shell": "d", "lies": "in the gap", "spin": "majority", "mean_eV": 2.49, "filled_percent": 100, "on_the_dopant_percent": 82}, {"shell": "d", "lies": "in the conduction band", "spin": "majority", "mean_eV": 5.36, "filled_percent": 0, "on_the_dopant_percent": 47}, {"shell": "d", "lies": "in the conduction band", "spin": "minority", "mean_eV": 5.6, "filled_percent": 0, "on_the_dopant_percent": 52}, {"shell": "d", "lies": "in the conduction band", "spin": "minority", "mean_eV": 6.28, "filled_percent": 0, "on_the_dopant_percent": 37}], "energies_looked_at_eV": [-1.2, 6.8], "notes": ["The cell's own gap is narrower than that between these edges, since other states lie between them."]}, "r²SCAN, a meta-GGA": {"k_mesh": "4×4×4, shifted off Γ", "spin": "It was started with a moment, and the array's moments are all parallel. An edge's level is the two spins' mean.", "outcome": "States that aren't host-like lie at the Fermi level and pin it, so each dopant gives about 0.16 free electrons to the host's conduction band, or 2.0×10²⁰ cm⁻³. That is our estimate of what the band holds once it has one Fermi level with those states, whose own levels are held fixed. The run's coarse k-mesh counts 0.12. It's more sensitive still to the dopant's bonds, which are r²SCAN's in every method. ", "moment_bohr_magnetons": {"cell": 0.89, "in_the_dopant's_sphere": 0.74, "in_its_neighbours'": -0.04}, "undoped_gap_eV": 2.327, "gap_change_eV": 0.111, "conduction_edge": {"shift_eV": 0.05, "weight_kept_percent": 98, "on_the_dopant_percent": 0.4, "minority_spin_over_majority_eV": 0.008}, "valence_edge": {"shift_eV": -0.061, "weight_kept_percent": 94, "on_the_dopant_percent": 0.6, "minority_spin_over_majority_eV": 0.003}, "free_electrons": {"with_the_dopant": {"fermi_level_above_the_conduction_edge_eV": 0.512, "fermi_level_above_the_valence_edge_eV": 2.95, "absorption_edge's_rise_eV": 0.676}, "undoped_with_rigid_bands": {"fermi_level_above_the_conduction_edge_eV": 0.536, "absorption_edge's_rise_eV": 0.591, "optical_mass_in_electron_masses": 0.279, "optical_mass_by_axis": {"across c": 0.29, "along c": 0.259}, "unscreened_plasma_energy_eV": 0.982, "states_at_the_fermi_level_per_eV_cm3": 6.7e+20}, "rigid_bands'_change_with_spin_orbit_coupling": {"fermi_level's_depth_eV": 0.001, "optical_mass_percent": 0}}, "conduction_band_at_the_level_that_0.5_electrons_for_each_dopant_would_reach": {"slope_over_the_undoped_band's": 0.96, "with_only_the_seven_nearest_put_down_to_the_array": 0.96, "with_the_array's_own_slowing": 0.95, "weight_kept_percent": 94, "on_the_dopant_percent": 4.1, "mostly_in_its_shell": "d", "on_the_replaced_atom_when_undoped_percent": 1.0}, "scattering_potential_for_electrons_eV_ang3": 34.0, "dopant's_own_levels": [{"shell": "d", "lies": "in the conduction band", "spin": "majority", "mean_eV": 2.93, "range_eV": [2.88, 2.99], "filled_percent": 88, "on_the_dopant_percent": 83}, {"shell": "d", "lies": "in the conduction band", "spin": "majority", "mean_eV": 3.54, "range_eV": [3.47, 3.58], "filled_percent": 0, "on_the_dopant_percent": 79}, {"shell": "d", "lies": "in the conduction band", "spin": "majority", "mean_eV": 4.37, "range_eV": [3.86, 4.82], "filled_percent": 0, "on_the_dopant_percent": 51}, {"shell": "d", "lies": "in the conduction band", "spin": "minority", "mean_eV": 4.54, "range_eV": [3.97, 5.03], "filled_percent": 0, "on_the_dopant_percent": 56}], "energies_looked_at_eV": [-1.2, 5.9], "notes": ["The sampled k-points lie too far beyond this Fermi surface to give a mass with the dopant."]}, "TASK, a meta-GGA made for band gaps": {"k_mesh": "4×4×4, shifted off Γ", "spin": "It was started with a moment, and the array's moments are all parallel. An edge's level is the two spins' mean.", "outcome": "States that aren't host-like lie at the Fermi level and pin it, so each dopant gives about 0.06 free electrons to the host's conduction band, or 7.3×10¹⁹ cm⁻³. That is our estimate of what the band holds once it has one Fermi level with those states, whose own levels are held fixed. The run's coarse k-mesh counts 0.06. It's more sensitive still to the dopant's bonds, which are r²SCAN's in every method. ", "moment_bohr_magnetons": {"cell": 0.94, "in_the_dopant's_sphere": 0.81, "in_its_neighbours'": -0.07}, "undoped_gap_eV": 2.987, "gap_change_eV": 0.114, "conduction_edge": {"shift_eV": 0.051, "weight_kept_percent": 98, "on_the_dopant_percent": 0.4, "minority_spin_over_majority_eV": 0.013}, "valence_edge": {"shift_eV": -0.063, "weight_kept_percent": 94, "on_the_dopant_percent": 0.6, "minority_spin_over_majority_eV": 0.003}, "free_electrons": {"with_the_dopant": {"fermi_level_above_the_conduction_edge_eV": 0.275, "fermi_level_above_the_valence_edge_eV": 3.376, "absorption_edge's_rise_eV": 0.417}, "undoped_with_rigid_bands": {"fermi_level_above_the_conduction_edge_eV": 0.286, "absorption_edge's_rise_eV": 0.316, "optical_mass_in_electron_masses": 0.245, "optical_mass_by_axis": {"across c": 0.256, "along c": 0.226}, "unscreened_plasma_energy_eV": 0.642, "states_at_the_fermi_level_per_eV_cm3": 4.2e+20}}, "conduction_band_at_the_level_that_one_electron_for_each_dopant_would_reach": {"slope_over_the_undoped_band's": 0.95, "with_only_the_seven_nearest_put_down_to_the_array": 0.95, "with_the_array's_own_slowing": 0.94, "weight_kept_percent": 91, "on_the_dopant_percent": 5.8, "mostly_in_its_shell": "d", "on_the_replaced_atom_when_undoped_percent": 1.0}, "scattering_potential_for_electrons_eV_ang3": 40.0, "dopant's_own_levels": [{"shell": "d", "lies": "in the conduction band", "spin": "majority", "mean_eV": 3.34, "range_eV": [3.29, 3.39], "filled_percent": 94, "on_the_dopant_percent": 83}, {"shell": "d", "lies": "in the conduction band", "spin": "majority", "mean_eV": 4.03, "range_eV": [3.98, 4.07], "filled_percent": 0, "on_the_dopant_percent": 84}, {"shell": "d", "lies": "in the conduction band", "spin": "majority", "mean_eV": 4.97, "range_eV": [4.49, 5.29], "filled_percent": 0, "on_the_dopant_percent": 56}, {"shell": "d", "lies": "in the conduction band", "spin": "minority", "mean_eV": 5.26, "range_eV": [4.68, 5.82], "filled_percent": 0, "on_the_dopant_percent": 57}], "energies_looked_at_eV": [-1.2, 6.6], "notes": ["The sampled k-points lie too far beyond this Fermi surface to give a mass with the dopant."]}, "LAK, a meta-GGA made for gaps and bonding": {"k_mesh": "4×4×4, shifted off Γ", "spin": "It was started with a moment, and the array's moments are all parallel. An edge's level is the two spins' mean.", "outcome": "States that aren't host-like lie at the Fermi level and pin it, so each dopant gives about 0.06 free electrons to the host's conduction band, or 7.3×10¹⁹ cm⁻³. That is our estimate of what the band holds once it has one Fermi level with those states, whose own levels are held fixed. The run's coarse k-mesh counts 0.06. It's more sensitive still to the dopant's bonds, which are r²SCAN's in every method. ", "moment_bohr_magnetons": {"cell": 0.94, "in_the_dopant's_sphere": 0.8, "in_its_neighbours'": -0.04}, "undoped_gap_eV": 2.704, "gap_change_eV": 0.111, "conduction_edge": {"shift_eV": 0.051, "weight_kept_percent": 98, "on_the_dopant_percent": 0.4, "minority_spin_over_majority_eV": 0.008}, "valence_edge": {"shift_eV": -0.06, "weight_kept_percent": 95, "on_the_dopant_percent": 0.6, "minority_spin_over_majority_eV": 0.003}, "free_electrons": {"with_the_dopant": {"fermi_level_above_the_conduction_edge_eV": 0.275, "fermi_level_above_the_valence_edge_eV": 3.091, "absorption_edge's_rise_eV": 0.414}, "undoped_with_rigid_bands": {"fermi_level_above_the_conduction_edge_eV": 0.285, "absorption_edge's_rise_eV": 0.314, "optical_mass_in_electron_masses": 0.249, "optical_mass_by_axis": {"across c": 0.258, "along c": 0.232}, "unscreened_plasma_energy_eV": 0.637, "states_at_the_fermi_level_per_eV_cm3": 4.3e+20}}, "conduction_band_at_the_level_that_one_electron_for_each_dopant_would_reach": {"slope_over_the_undoped_band's": 0.95, "with_only_the_seven_nearest_put_down_to_the_array": 0.94, "with_the_array's_own_slowing": 0.94, "weight_kept_percent": 90, "on_the_dopant_percent": 6.8, "mostly_in_its_shell": "d", "on_the_replaced_atom_when_undoped_percent": 1.0}, "scattering_potential_for_electrons_eV_ang3": 35.0, "dopant's_own_levels": [{"shell": "d", "lies": "in the conduction band", "spin": "majority", "mean_eV": 3.03, "range_eV": [3.0, 3.09], "filled_percent": 94, "on_the_dopant_percent": 84}, {"shell": "d", "lies": "in the conduction band", "spin": "majority", "mean_eV": 3.85, "range_eV": [3.79, 3.89], "filled_percent": 0, "on_the_dopant_percent": 82}, {"shell": "d", "lies": "in the conduction band", "spin": "majority", "mean_eV": 4.72, "range_eV": [4.21, 5.2], "filled_percent": 0, "on_the_dopant_percent": 52}, {"shell": "d", "lies": "in the conduction band", "spin": "minority", "mean_eV": 4.89, "range_eV": [4.26, 5.45], "filled_percent": 0, "on_the_dopant_percent": 58}], "energies_looked_at_eV": [-1.2, 6.3], "notes": ["The sampled k-points lie too far beyond this Fermi surface to give a mass with the dopant."]}}, "run_times": ["PBEsol relaxation of a doped cell in VASP, 6 runs (72 atoms): 309 to 546 s each on 16 vCPUs (AMD EPYC).", "r²SCAN relaxation of a doped cell in VASP, 5 runs (72 atoms): 772 to 5,753 s each on 32 vCPUs (AMD EPYC, Intel Xeon).", "r²SCAN stress of the doped cell in VASP (72 atoms): 3,349 s on 32 vCPUs (Intel Xeon).", "r²SCAN stress of the undoped cell in VASP (72 atoms): 1,256 s on 16 vCPUs (AMD EPYC).", "r²SCAN bands of the doped cell in VASP (72 atoms): 2,304 s on 32 vCPUs (AMD EPYC).", "r²SCAN bands of the undoped cell in VASP (72 atoms): 1,407 s on 32 vCPUs (AMD EPYC).", "TASK bands of the doped cell in VASP (72 atoms): 3,797 s on 32 vCPUs (AMD EPYC).", "TASK bands of the undoped cell in VASP (72 atoms): 586 s on 32 vCPUs (AMD EPYC).", "LAK bands of the doped cell in VASP (72 atoms): 2,174 s on 32 vCPUs (Intel Xeon).", "LAK bands of the undoped cell in VASP (72 atoms): 437 s on 32 vCPUs (AMD EPYC).", "HSE06 bands of the doped cell in VASP (72 atoms): 10,429 s on 32 vCPUs (Intel Xeon).", "HSE06 bands of the undoped cell in VASP (72 atoms): 3,300 s on 32 vCPUs (AMD EPYC)."]}